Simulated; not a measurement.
{"material": "amorphous Zr₅₁Al₃₀Y₁₉ oxide", "nominal_atomic_percent": {"Al": 10.89, "O": 63.7, "Y": 6.9, "Zr": 18.51}, "how_its_cells_were_made": "The learned potential PET-MAD-S 1.6 cooled 6 melts of about 101 atoms (starting temperature 3700 to 4200 K) at 80 to 92 K/ps, with its pressure corrected to DFT's, to 45% of their starting temperature, and then to 300 K in a few ps. VASP, in r²SCAN+rVV10 without spin, then relaxed each glass's atoms and volume at 0 K. Springs kept the hot anions from pairing. So fast a quench leaves more disorder than a real glass has, and the composition may really crystallise or unmix.", "cell": "Number 6 of 6. One cell's values scatter about the glass's.", "atoms_in_the_cell": {"Al": 11, "O": 63, "Y": 7, "Zr": 18}, "structure": {"method": "A learned potential's quench, last relaxed in r²SCAN+rVV10 by our DFT code.", "cubic_cell_side_angstrom": 10.695, "positions_angstrom": {"Al": [[6.35, 7.86, 8.81], [2.19, 5.62, 9.95], [3.63, 1.49, 8.61], [6.01, 6.51, 6.12], [3.8, 3.9, 5.44], [3.99, 5.97, 7.95], [8.68, 3.53, 3.2], [4.49, 6.69, 0.37], [9.29, 0.93, 2.1], [5.59, 5.33, 3.35], [8.46, 4.46, 5.97]], "O": [[6.08, 0.21, 4.66], [6.1, 7.39, 10.54], [7.9, 1.82, 2.92], [3.18, 1.7, 3.14], [2.12, 5.18, 8.13], [3.78, 0.23, 7.4], [1.78, 1.78, 0.91], [1.39, 4.13, 2.94], [5.39, 10.05, 1.84], [4.21, 8.99, 5.12], [7.78, 8.82, 9.16], [4.39, 5.29, 6.33], [7.15, 4.35, 7.42], [4.89, 2.3, 1.31], [10.29, 2.34, 2.9], [6.62, 8.32, 6.32], [10.29, 3.57, 9.69], [1.86, 9.94, 0.18], [5.24, 9.19, 8.52], [1.77, 4.21, 0.16], [1.22, 7.12, 9.67], [1.17, 5.81, 5.71], [9.88, 10.02, 9.81], [9.34, 4.54, 1.79], [1.08, 8.63, 6.01], [1.81, 0.18, 4.98], [9.9, 1.51, 0.53], [10.26, 1.2, 8.17], [1.62, 7.4, 3.32], [9.31, 9.95, 6.65], [5.63, 6.72, 4.36], [10.51, 7.92, 1.28], [7.01, 4.33, 3.14], [1.47, 9.96, 8.36], [7.78, 2.79, 5.47], [5.22, 5.69, 1.67], [7.76, 2.24, 8.77], [10.07, 10.5, 3.33], [6.99, 0.51, 7.07], [2.77, 6.26, 1.09], [3.73, 8.31, 0.13], [7.47, 7.86, 2.05], [2.72, 9.57, 2.53], [8.07, 9.19, 4.38], [9.93, 7.41, 7.56], [1.98, 1.97, 8.69], [7.06, 3.89, 10.62], [9.66, 4.44, 7.27], [4.99, 2.6, 8.65], [8.37, 10.15, 1.54], [2.18, 3.22, 5.59], [3.15, 7.61, 7.79], [4.31, 4.2, 3.76], [4.0, 5.65, 9.71], [5.72, 6.55, 7.89], [4.0, 0.53, 10.07], [7.76, 6.11, 5.82], [9.75, 7.28, 4.24], [6.97, 0.41, 10.24], [10.64, 1.7, 5.68], [9.54, 4.47, 4.49], [4.93, 2.58, 5.71], [8.58, 6.05, 9.95]], "Y": [[5.63, 2.08, 3.56], [9.8, 7.85, 9.77], [3.26, 3.96, 1.74], [8.44, 0.66, 5.01], [7.49, 5.71, 1.11], [0.77, 3.32, 7.45], [6.0, 8.85, 3.7]], "Zr": [[9.3, 8.71, 2.75], [8.47, 0.23, 8.67], [5.36, 10.03, 6.55], [6.09, 2.2, 10.34], [0.14, 3.36, 0.98], [0.44, 5.71, 3.95], [3.31, 0.51, 1.39], [6.76, 9.36, 0.59], [1.31, 2.06, 4.13], [0.7, 0.72, 9.94], [1.87, 8.07, 1.29], [2.36, 9.0, 4.47], [8.73, 7.93, 5.93], [8.54, 4.24, 9.03], [1.21, 6.98, 7.34], [3.26, 9.29, 9.11], [0.56, 10.61, 6.67], [6.44, 2.58, 7.06]]}}, "density": {"method": "The volume that VASP's r²SCAN+rVV10 gave after the learned potential's quench.", "known_error": "It was 4% from the measured density (root mean square) in 45 oxide glasses and dense films.", "g_per_cm3": 4.85}, "thermal_conductivity": {"method": "Calculated by the harmonic theory of Allen and Feldman, in r²SCAN+rVV10 without spin, by our plane-wave PAW DFT code. That relaxed the cell's atoms again at its volume, to 0.003 eV/Å, and found its force constants by perturbation theory, at 500 eV and Γ. They were interpolated to 4×4×4 wavevectors, with the long-ranged forces of the Born charges. A mode's diffusivity sums its couplings to the others by the heat flux, and we gave that sum's delta function a Gaussian's standard deviation of 1.2 meV, which is four spacings of the lower half of the modes. The modes have Bose–Einstein statistics, and the structure is frozen at every temperature. Anharmonicity, the long free paths of sound waves, any electrons' heat and a film's interfaces are left out.", "known_error": "It usually reads low, and it failed its check on films. For about 55 bulk oxide glasses at room temperature, it gave a median 0.8 of the measured value, and 0.65 to 1.1 for eight in ten. About a quarter of those were measured as diffusivities, which we multiplied by our own heat capacities. For 19 oxide and nitride films the median was 0.8 too, but that range was 0.5 to 1.6, and it predicted the changes between one laboratory's films no better than assuming none. In–Zn and In–Ga–Zn oxides read 0.45 to 0.75, and no oxide of Hf or Zr could be checked. Other temperatures are nearly unchecked, and the cold values can be much lower still, as Si₃N₄'s was at 100 K.", "at_300_k_w_per_m_k": 1.03, "along_x_y_and_z_at_300_k_w_per_m_k": [0.976, 0.961, 1.16], "by_temperature_w_per_m_k": {"100 K": 0.478, "150 K": 0.69, "200 K": 0.844, "250 K": 0.953, "300 K": 1.03, "400 K": 1.13, "500 K": 1.18, "600 K": 1.21}}, "dielectric_response": {"method": "Perturbation theory in r²SCAN+rVV10 by our DFT code, on a shifted 2×2×2 mesh, with the ions' part from the harmonic modes at Γ. One soft mode can dominate that part in a cell.", "known_error": "These weren't themselves checked against measurements. In 356 oxide cells both constants were a median 2% above those of a method in VASP, whose static constant erred by about 25% against measured oxides. That one was 1.6 to 1.8 times too high for five of nine films with much La or Zr, and only 0.4 to 0.6 of the four highest measured constants, those of Nb₂O₅, SrTa₂O₆, LaLuO₃ and a bismuth borate.", "electronic_dielectric_constant": 3.99, "static_dielectric_constant": 17.1, "mean_born_charges_e": {"Al": 2.91, "O": -2.33, "Y": 3.87, "Zr": 4.86}}, "run_times": ["r²SCAN+rVV10 relaxation, perturbation theory with a field and Allen–Feldman sums in our DFT code (99 atoms): 519 s on 16 vCPUs (AMD EPYC)."]}